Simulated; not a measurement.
{"property": "adsorption energy", "adsorbate": "HfCp(NMe2)3", "adsorbate_name": "(cyclopentadienyl)tris(dimethylamido)hafnium", "adsorbate_formula": "C11H23HfN3", "surface": "W(110), with half a layer of O in threefold hollows (2×1)", "series": ["Adsorption of compounds of Hf on W(110), with half a layer of O in threefold hollows (2×1), changing the ligands", "Adsorption of HfCp(NMe2)3 on metals with adsorbed O, changing the metal, with its usual cover of O"], "definition": "The energy of the slab with one adsorbate, less those of the relaxed clean slab and the free adsorbate, so that a negative one means binding. It has no zero-point, thermal or spin–orbit term.", "method": "Plane-wave PAW DFT, with a dipole correction and Gaussian smearing of 0.2 eV, extrapolated to none. r²SCAN+rVV10 relaxed the slabs at a cutoff of 570 eV with a Γ-centred 3×3 mesh. rev-vdW-DF2 and vdW-DF2 each relaxed the lowest structure and its references again, with no search of its own (so a looser form may be lower in it) and with the slab scaled to its own lattice, at 510 eV (570 for vdW-DF2). The free adsorbate is in a box, at Γ with 0.01 eV of smearing, relaxed from a conformer that the learned potential OrbMol chose. The DFT code's cutoffs are the middle of a smooth edge, and its single points have its search for lower electronic states. The slab's runs have no spin.", "slab": "The slab was cut from the bulk crystal, with 4 atomic layers. The lowest 2 are held at the bulk's places. Its cell has 64 W and 8 O, and one adsorbate on one side, which is 0.88 per nm².", "search": "The learned potential PET-MAD with D3 and another learned potential proposed poses from 240 starts and 48 further moves. DFT took a few steps in 15 trials, and went on to relax 4. The search was for the whole molecule, and didn't look for its reactions, whose products may lie much lower. A further search with PET-MAD, from 80 more starts, let the molecule's ligands slip on its metal, and DFT's trials include its best whole poses. Starts were put in contact, so a barrier may lie between the gas and a structure here.", "known_errors": "This sort of face wasn't checked against measurements. On others r²SCAN+rVV10 mostly bound small adsorbates too strongly, with mean errors of 23% for atoms, radicals and CO on bare metals, 31% for other molecules there and 41% on bare conducting compounds. Against the RPA on its own structures, on Cu, Ru, Mo and TiN, r²SCAN+rVV10 bound molecules more strongly by 0.42 eV on average (44%, in 38 cases), and atoms and radicals by 0.45 eV (12%, in 17). rev-vdW-DF2 did so by 21% and 13%. In 70 random cases, two searches that were at least as thorough as this one differed by over 0.05 eV in five (by up to 1.2 eV, or about 50%), and in a sixth only one of them found a minimum with the molecule whole. So a lower structure is missed in a few per cent or more. In 25 cases, 1.3 to 2 times the area moved the energy by 0.02 eV on average (1%), and 0.19 at most. On ten metallic faces two more held layers moved CO's and O's energies by 0.06 eV on average (2%), and by 0.13 at most.", "doubts": ["Some of these results are doubtful; see the notes after them."], "adsorption_energy_eV": {"r²SCAN+rVV10": -1.72, "rev-vdW-DF2": -1.24, "vdW-DF2": -0.73}, "agreement": "The 3 functionals agree on the sign. They span 0.99 eV, or 58% of r²SCAN+rVV10's value.", "lower_product_from_another_start": {"about": "So in r²SCAN+rVV10 the whole adsorbate is at best metastable. The barrier to this wasn't calculated and may be high, and other products may lie lower.", "binding": "It is split into C9H17HfN2 (bonded to the surface's O and W) and C2H6N (bonded to the surface's W). Within the adsorbate 1 Hf–N bond opened.", "energy_from_the_same_zero_eV": {"r²SCAN+rVV10": -2.56, "rev-vdW-DF2": -2.05, "vdW-DF2": -1.61}}, "log10_of_the_desorption_rate_per_s": {"about": "Only an estimate, which takes the binding energy for the barrier. Its prefactor of 1e16 per second is assumed, and could be off by two or three powers of ten. Each 0.1 eV of error in the energy is about another, and r²SCAN+rVV10 mostly binds too strongly, so the true rate is probably higher, and may lie outside the range. A reaction may come first.", "150 °C": {"r²SCAN+rVV10": -4, "range_over_the_functionals": [-4, 7]}, "300 °C": {"r²SCAN+rVV10": 1, "range_over_the_functionals": [1, 10]}}, "in_r²SCAN+rVV10": {"geometry": {"about": "A bond here is a distance within 0.4 Å of the sum of two covalent radii, or 0.3 Å with H.", "binding": "Its Hf is bonded to 1 O of the surface; 2 of its N are each bonded to 1 W of the surface.", "bonds_to_the_surface": {"adsorbate Hf (which had bonds to 5 C and 3 N) to surface O (which had bonds to 3 W)": {"ang": [2.2], "bond_index_ICOBI": [0.41]}, "adsorbate N (which had bonds to 2 C and 1 Hf) to surface W (which had 1 O among its neighbours)": {"ang": [2.35], "bond_index_ICOBI": [0.41]}, "adsorbate N (which had bonds to 2 C and 1 Hf) to surface W (which had 2 O among its neighbours)": {"ang": [2.52], "bond_index_ICOBI": [0.31]}}, "height_of_its_lowest_N_over_the_outermost_O_ang": 1.3, "its_most_changed_bonds_free_and_adsorbed_ang": {"Hf–N": [[2.042, 2.304], [2.036, 2.256], [2.047, 2.075]], "Hf–C": [[2.512, 2.612], [2.559, 2.508], [2.554, 2.509], [2.535, 2.576]], "C–N": [[1.445, 1.486], [1.447, 1.476], [1.447, 1.474], [1.457, 1.478]]}, "largest_move_in_the_slab_but_for_H_ang": {"W": 0.25}, "shortest_distance_to_its_periodic_images_ang": 2.9}, "parts_of_the_energy_eV": {"straining_the_slab": 0.73, "straining_the_adsorbate": 2.56, "between_its_periodic_images_without_the_slab": -0.04, "joining_the_two_in_those_shapes": -4.97}, "rVV10's_term_within_the_whole_eV": -1.41, "bader_charges_e": {"net_on_the_adsorbate's_atoms": 0.27, "at_its_closest_bonds_before_and_after": {"adsorbate Hf (which had bonds to 5 C and 3 N)": [2.35, 2.43], "surface O (which had bonds to 3 W)": [-1.14, -1.26], "surface W (which had 1 O among its neighbours)": [0.38, 0.57], "adsorbate N (which had bonds to 2 C and 1 Hf)": [-1.25, -1.2]}}, "dipole_of_the_free_adsorbate_debye": 0.21, "work_function_clean_and_covered_eV": [5.13, 3.51], "d_band_centre_of_the_clean_site_from_the_fermi_level_eV": {"W": -0.18}, "other_relaxed_structures": [{"binding": "Its Hf is bonded to 2 O of the surface; 3 of its N are each bonded to 1 W of the surface.", "closest_bonds": ["adsorbate Hf (which had bonds to 5 C and 3 N) to surface O (which had bonds to 3 W), 2.17 Å", "adsorbate Hf (which had bonds to 5 C and 3 N) to surface O (which had bonds to 3 W), 2.21 Å"], "energy_from_the_same_zero_eV": -1.71}, {"binding": "Its H is near enough to the surface's W for a long or partial bond.", "closest_bonds": ["adsorbate H (which had bonds to 1 C) to surface W (which had 1 O among its neighbours), 2.29 Å"], "energy_from_the_same_zero_eV": -1.39}], "structure": {"about": "In Å, from the slab's nearest atom, with z along the outward normal.", "cell_ang": [[10.951, 0.0, 0.0], [-3.65, 10.325, 0.0], [0.0, 0.0, 32.0]], "adsorbate": ["Hf -5.29 -0.65 2.25", "C -6.53 1.41 2.97", "C -6.54 0.53 4.08", "C -5.23 0.44 4.59", "C -4.41 1.27 3.80", "C -5.20 1.86 2.80", "H -7.36 1.73 2.37", "H -7.41 0.02 4.49", "H -4.89 -0.14 5.43", "H -3.36 1.44 3.97", "H -4.88 2.54 2.02", "C -7.50 -2.76 1.75", "N -7.29 -1.35 1.36", "C -8.50 -0.66 1.90", "H -7.56 -2.84 2.84", "H -8.44 -3.15 1.36", "H -6.68 -3.40 1.42", "H -8.52 -0.71 2.99", "H -8.55 0.37 1.58", "H -9.40 -1.17 1.55", "C -4.70 -3.64 2.98", "N -5.16 -2.34 3.45", "C -5.64 -2.56 4.81", "H -4.42 -3.64 1.94", "H -3.83 -3.98 3.57", "H -5.49 -4.40 3.11", "H -4.81 -2.80 5.49", "H -6.18 -1.72 5.22", "H -6.32 -3.43 4.84", "C -2.35 -1.78 1.95", "N -3.19 -0.69 1.42", "C -2.43 0.54 1.72", "H -2.36 -1.78 3.05", "H -2.70 -2.76 1.61", "H -1.31 -1.67 1.62", "H -2.99 1.44 1.45", "H -1.47 0.55 1.22", "H -2.19 0.59 2.79"], "nearest_atoms_of_the_slab": ["O 0.00 0.00 0.00", "O -4.67 -2.57 0.11", "O -5.45 0.14 0.21", "O -10.13 -2.59 0.01", "W -7.00 -0.89 -0.92", "O -0.91 2.62 0.03", "O -3.69 -5.13 0.05", "O -6.42 2.62 0.04", "O -9.18 -5.16 0.03", "W -4.04 -0.85 -0.95", "W -8.69 -3.51 -1.14", "W -6.06 -3.40 -1.18", "W -9.58 -0.93 -1.14", "W -2.38 1.81 -1.17", "W -1.47 -0.80 -1.21", "W -3.23 -3.47 -1.10", "W -7.86 1.78 -1.18", "W 0.48 1.67 -1.13", "W -5.02 1.70 -1.11", "W -0.60 -3.40 -1.17", "W -5.94 4.27 -1.11", "W -7.75 -6.07 -1.12"]}}, "as_the_other_functionals_relaxed_it": {"rev-vdW-DF2": {"lattice_longer_by_percent": 0.3, "bond_from_its_Hf_to_O_ang": 2.21}, "vdW-DF2": {"lattice_longer_by_percent": 2.7, "binding": "Its Hf is bonded to 1 O of the surface; 1 of its N is bonded to 1 W of the surface.", "bond_from_its_Hf_to_O_ang": 2.31}}, "orbital_levels_from_the_vacuum_eV": {"about": "An empty level within 1.2 eV of the vacuum is left out.", "r²SCAN+rVV10": {"free_adsorbate": {"highest_filled": -4.55}}}, "notes_on_the_results": {"doubts": ["In vdW-DF2 the lower product moved an atom of the slab by 1.9 Å, against 0.3 in r²SCAN+rVV10, and opened 3 bonds in all, against 1, so that value may be for another structure."]}, "runs_below": "They are those on the slab with its adsorbate, and any that ran out of memory. The references' had like inputs, and are left out with their warnings. The first steps were stopped after six on purpose, which the DFT code can call a failure.", "run_times": ["run in the DFT code that needed more memory, 14 runs: 83 to 706 s each on 8 vCPUs (AMD EPYC, Intel Xeon).", "relaxations with a learned potential, and not DFT (110 atoms): 46 s on one shared H100.", "search for poses with the learned potential PET-MAD-S 1.6.0 and D3, 2 runs (110 atoms): 1,756 to 2,256 s each on 16 vCPUs (AMD EPYC).", "r²SCAN+rVV10 first steps from several poses in the DFT code, 5 runs (110 atoms): 604 to 6,702 s each on 16 vCPUs (AMD EPYC, Intel Xeon).", "r²SCAN+rVV10 relaxation, 4 runs (110 atoms): 604 to 1,549 s each on 16 vCPUs (AMD EPYC, Intel Xeon).", "r²SCAN+rVV10 single point, 4 runs (110 atoms): 359 to 1,802 s each on 16 vCPUs (Intel Xeon).", "rev-vdW-DF2 relaxation, 2 runs (110 atoms): 1,408 to 3,057 s each on 8 vCPUs (AMD EPYC, Intel Xeon).", "rev-vdW-DF2 single point, 2 runs (110 atoms): 125 to 177 s each on 16 vCPUs (Intel Xeon).", "vdW-DF2 relaxation, 2 runs (110 atoms): 1,499 to 3,826 s each on 16 vCPUs (AMD EPYC, Intel Xeon).", "vdW-DF2 single point, 2 runs (110 atoms): 146 to 212 s each on 16 vCPUs (AMD EPYC, Intel Xeon)."]}